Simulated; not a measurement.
{"formula": "Ti2ZnIn", "space_group": "P4/mmm", "property": "altermagnetism and spin splitting", "method": {"name": "r²SCAN", "program": "dft", "known_error": "Its classing of a given order agreed with a second analysis for all 137 antiferromagnets in our tests, so it is as sure as the calculated order and structure."}, "notes": ["The remaining notes are on the crystal's structure and ground state.", "r²SCAN can give a metal moments that are too large, or that the real one lacks, and can choose the wrong order."], "values": {"is_altermagnet": false, "largest_spin_moment_within_a_sphere_μB": 0.99, "best_other_order_less_best_altermagnet_meV_per_magnetic_atom": -106}, "structure": {"cell": {"a": 4.032, "c": 4.271}, "sites": [["Ti", "2e", 0, 0.5, 0.5], ["Zn", "1a", 0, 0, 0], ["In", "1c", 0.5, 0.5, 0]], "relaxed_in": "r²SCAN", "starting_structure": "a calculated one from the Alexandria database"}, "ground_state": {"method": "r²SCAN", "program": "dft", "energy_above_hull_meV_per_atom": 0, "magnetic_order": "antiferromagnetic"}, "notes_on_the_results": {"notes": ["In the calculated order, spins are parallel out to 4.03 Å, and opposed in all of the Ti–Ti pairs at 4.27 Å and in all at 5.13 Å. The real crystal's pattern can be another.", "It isn't an altermagnet, since a translation takes one spin's atoms to the other's, which makes the two spins' bands the same at every k-point. Of the orders that were searched, the best altermagnet lies 106 meV per Ti higher. That compares the best order of each sort on the structure and k-points of the search's rougher runs, and so leaves out what each gains by relaxing."]}}